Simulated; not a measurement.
{"series": "Ag adatoms at an A step (with a square microfacet) of metals' close-packed faces", "what_changes": "the substrate's metal", "about": "These values are gathered from the members' own records, and the series may have further members that aren't given here. A pair of members is compared in the methods that have both. The methods disagree on it if two put it in opposite orders, each by more than any stated margin, and it's otherwise too close to tell if one is within that margin. Signs are counted likewise. A percentage is null where the mean size is within the margin. Agreement between methods doesn't show that they're right.", "quantities": [{"quantity": "barrier for hopping along the step's foot, in eV", "methods_and_checks": ["Plane-wave PAW in the DFT code. Sites and paths were searched on a learned potential that was corrected to each member's first method, and were converged in every semilocal one, while any hybrid's values are single points. The steps lie only four to six rows apart, and wider terraces weren't tried. That, the slab's thinness and its k-mesh can each move a small value by a large part of itself. A barrier for hopping is the highest saddle on the lowest route that was found from the adatom's lowest site to a copy of it, less that site's energy. Against 5 measured barriers along steps, r²SCAN+rVV10's median error is 35% (0.27 eV), and against 10 measured Ehrlich–Schwoebel barriers it is 0.15 eV (120% of their mean size), with 0.68 eV the worst. PBEsol's are 39% and 136%, and RPBE's 30% and 98%. Always guessing the median measured value would err by 18% and 0.05 eV (44%), so both miss our marks. It was noticed afterwards that one measured descent probably counts from a trap at the step's brink. Counted so, r²SCAN+rVV10's median error falls to 0.10 eV (85%), which still misses. Real steps have kinks, at which descent can be easier."], "members": [{"member": "Mg(0001)", "r²SCAN+rVV10": 0.435, "PBEsol": 0.425, "RPBE": 0.337}, {"member": "Al(111)", "r²SCAN+rVV10": 0.375, "PBEsol": 0.372, "RPBE": 0.29}, {"member": "Ti(0001)", "PBEsol": 0.224, "r²SCAN+rVV10": 0.208, "RPBE": 0.175}, {"member": "Co(0001)", "RPBE": 0.133, "r²SCAN+rVV10": 0.153}, {"member": "fcc Co(111)", "RPBE": 0.133, "r²SCAN+rVV10": 0.166}, {"member": "Ni(111)", "RPBE": 0.167, "r²SCAN+rVV10": 0.214}, {"member": "Cu(111)", "r²SCAN+rVV10": 0.211, "PBEsol": 0.228, "RPBE": 0.168}, {"member": "Zn(0001)", "r²SCAN+rVV10": 0.265, "PBEsol": 0.256, "RPBE": 0.212}, {"member": "Zr(0001)", "note": "Its own record lists a doubt.", "PBEsol": 0.303, "r²SCAN+rVV10": 0.289, "RPBE": 0.245}, {"member": "Ru(0001)", "note": "Its own record lists a doubt.", "PBEsol": 0.325, "r²SCAN+rVV10": 0.295, "RPBE": 0.227}, {"member": "Rh(111)", "note": "Its own record lists a doubt.", "PBEsol": 0.326, "r²SCAN+rVV10": 0.294, "RPBE": 0.236}, {"member": "Pd(111)", "note": "Its own record lists a doubt.", "PBEsol": 0.331, "r²SCAN+rVV10": 0.295, "RPBE": 0.243}, {"member": "Ag(111)", "r²SCAN+rVV10": 0.283, "PBEsol": 0.311, "RPBE": 0.213}, {"member": "Hf(0001)", "note": "Its own record lists a doubt.", "PBEsol": 0.311, "r²SCAN+rVV10": 0.311, "RPBE": 0.244}, {"member": "Re(0001)", "r²SCAN+rVV10": 0.354, "PBEsol": 0.391, "RPBE": 0.276}, {"member": "Os(0001)", "r²SCAN+rVV10": 0.372, "PBEsol": 0.411, "RPBE": 0.296}, {"member": "Ir(111)", "r²SCAN+rVV10": 0.375, "PBEsol": 0.417, "RPBE": 0.301}, {"member": "Pt(111)", "note": "Its own record lists a doubt.", "PBEsol": 0.412, "r²SCAN+rVV10": 0.363, "RPBE": 0.301}, {"member": "Au(111)", "r²SCAN+rVV10": 0.378, "PBEsol": 0.419, "RPBE": 0.312}], "agreement": {"margin": 0.02, "RPBE against r²SCAN+rVV10": {"on_each_member's_sign": {"agree": 19, "disagree": 0}, "on_each_pair's_order": {"agree": 138, "disagree": 0, "too_close_to_tell": 33}, "mean_difference": -0.0593, "mean_absolute_difference_as_percent_of_the_mean_size": 20.0, "mean_absolute_difference_in_changes_between_members_as_percent_of_their_mean_size": 25.0}, "PBEsol against r²SCAN+rVV10": {"on_each_member's_sign": {"agree": 16, "disagree": 0}, "on_each_pair's_order": {"agree": 86, "disagree": 0, "too_close_to_tell": 34}, "mean_difference": 0.0224, "mean_absolute_difference_as_percent_of_the_mean_size": 7.9, "mean_absolute_difference_in_changes_between_members_as_percent_of_their_mean_size": 30.8}}}, {"quantity": "Ehrlich–Schwoebel barrier, by a hop, in eV", "methods_and_checks": ["Plane-wave PAW in the DFT code. Sites and paths were searched on a learned potential that was corrected to each member's first method, and were converged in every semilocal one, while any hybrid's values are single points. The steps lie only four to six rows apart, and wider terraces weren't tried. That, the slab's thinness and its k-mesh can each move a small value by a large part of itself. An Ehrlich–Schwoebel barrier is the descent's saddle less that of the terrace's hop. Against 5 measured barriers along steps, r²SCAN+rVV10's median error is 35% (0.27 eV), and against 10 measured Ehrlich–Schwoebel barriers it is 0.15 eV (120% of their mean size), with 0.68 eV the worst. PBEsol's are 39% and 136%, and RPBE's 30% and 98%. Always guessing the median measured value would err by 18% and 0.05 eV (44%), so both miss our marks. It was noticed afterwards that one measured descent probably counts from a trap at the step's brink. Counted so, r²SCAN+rVV10's median error falls to 0.10 eV (85%), which still misses. Real steps have kinks, at which descent can be easier."], "members": [{"member": "Mg(0001)", "r²SCAN+rVV10": 0.16, "PBEsol": 0.177, "RPBE": -0.003}, {"member": "Al(111)", "r²SCAN+rVV10": 0.011, "PBEsol": 0.066, "RPBE": -0.084}, {"member": "Ti(0001)", "PBEsol": 0.729, "r²SCAN+rVV10": 0.613, "RPBE": 0.469}, {"member": "Co(0001)", "RPBE": 0.313, "r²SCAN+rVV10": 0.534}, {"member": "fcc Co(111)", "RPBE": 0.339, "r²SCAN+rVV10": 0.575}, {"member": "Ni(111)", "RPBE": 0.271, "r²SCAN+rVV10": 0.434}, {"member": "Cu(111)", "r²SCAN+rVV10": 0.505, "PBEsol": 0.481, "RPBE": 0.339}, {"member": "Zn(0001)", "r²SCAN+rVV10": -0.112, "PBEsol": -0.094, "RPBE": -0.11}, {"member": "Zr(0001)", "note": "Its own record lists a doubt.", "PBEsol": 0.639, "r²SCAN+rVV10": 0.589, "RPBE": 0.437}, {"member": "Ru(0001)", "note": "Its own record lists a doubt.", "PBEsol": 0.348, "r²SCAN+rVV10": 0.399, "RPBE": 0.231}, {"member": "Rh(111)", "note": "Its own record lists a doubt.", "PBEsol": 0.312, "r²SCAN+rVV10": 0.364, "RPBE": 0.213}, {"member": "Pd(111)", "note": "Its own record lists a doubt.", "PBEsol": 0.362, "r²SCAN+rVV10": 0.439, "RPBE": 0.268}, {"member": "Ag(111)", "r²SCAN+rVV10": 0.415, "PBEsol": 0.404, "RPBE": 0.24}, {"member": "Hf(0001)", "note": "Its own record lists a doubt.", "PBEsol": 0.599, "r²SCAN+rVV10": 0.538, "RPBE": 0.433}, {"member": "Re(0001)", "r²SCAN+rVV10": 0.229, "PBEsol": 0.218, "RPBE": 0.11}, {"member": "Os(0001)", "r²SCAN+rVV10": 0.093, "PBEsol": 0.058, "RPBE": -0.037}, {"member": "Ir(111)", "r²SCAN+rVV10": 0.096, "PBEsol": 0.038, "RPBE": -0.026}, {"member": "Pt(111)", "note": "Its own record lists a doubt.", "PBEsol": 0.035, "r²SCAN+rVV10": 0.11, "RPBE": -0.011}, {"member": "Au(111)", "r²SCAN+rVV10": 0.197, "PBEsol": 0.173, "RPBE": 0.073}], "agreement": {"margin": 0.02, "RPBE against r²SCAN+rVV10": {"on_each_member's_sign": {"agree": 14, "disagree": 2, "too_close_to_tell": 3}, "on_each_pair's_order": {"agree": 157, "disagree": 2, "too_close_to_tell": 12}, "mean_difference": -0.143, "mean_absolute_difference_as_percent_of_the_mean_size": 42.5, "mean_absolute_difference_in_changes_between_members_as_percent_of_their_mean_size": 20.8}, "PBEsol against r²SCAN+rVV10": {"on_each_member's_sign": {"agree": 15, "disagree": 0, "too_close_to_tell": 1}, "on_each_pair's_order": {"agree": 110, "disagree": 3, "too_close_to_tell": 7}, "mean_difference": -0.00631, "mean_absolute_difference_as_percent_of_the_mean_size": 15.1, "mean_absolute_difference_in_changes_between_members_as_percent_of_their_mean_size": 24.4}}}, {"quantity": "Ehrlich–Schwoebel barrier, by exchange, in eV", "methods_and_checks": ["Plane-wave PAW in the DFT code. Sites and paths were searched on a learned potential that was corrected to each member's first method, and were converged in every semilocal one, while any hybrid's values are single points. The steps lie only four to six rows apart, and wider terraces weren't tried. That, the slab's thinness and its k-mesh can each move a small value by a large part of itself. An Ehrlich–Schwoebel barrier is the descent's saddle less that of the terrace's hop. Against 5 measured barriers along steps, r²SCAN+rVV10's median error is 35% (0.27 eV), and against 10 measured Ehrlich–Schwoebel barriers it is 0.15 eV (120% of their mean size), with 0.68 eV the worst. PBEsol's are 39% and 136%, and RPBE's 30% and 98%. Always guessing the median measured value would err by 18% and 0.05 eV (44%), so both miss our marks. It was noticed afterwards that one measured descent probably counts from a trap at the step's brink. Counted so, r²SCAN+rVV10's median error falls to 0.10 eV (85%), which still misses. Real steps have kinks, at which descent can be easier."], "members": [{"member": "Mg(0001)", "r²SCAN+rVV10": -0.081, "PBEsol": -0.124, "RPBE": -0.037}, {"member": "Al(111)", "r²SCAN+rVV10": -0.099, "PBEsol": -0.119, "RPBE": -0.061}, {"member": "Ti(0001)", "PBEsol": 0.531, "r²SCAN+rVV10": 0.392, "RPBE": 0.699}, {"member": "Co(0001)", "RPBE": 0.676, "r²SCAN+rVV10": 0.486}, {"member": "fcc Co(111)", "RPBE": 0.623, "r²SCAN+rVV10": 0.57}, {"member": "Ni(111)", "RPBE": 0.71, "r²SCAN+rVV10": 0.746}, {"member": "Cu(111)", "r²SCAN+rVV10": 0.501, "PBEsol": 0.485, "RPBE": 0.459}, {"member": "Zn(0001)", "r²SCAN+rVV10": -0.123, "PBEsol": -0.132, "RPBE": -0.092}, {"member": "Zr(0001)", "note": "Its own record lists a doubt.", "PBEsol": 0.434, "r²SCAN+rVV10": 0.563, "RPBE": 0.705}, {"member": "Pd(111)", "note": "Its own record lists a doubt.", "PBEsol": 0.603, "r²SCAN+rVV10": 0.584, "RPBE": 0.549}, {"member": "Ag(111)", "r²SCAN+rVV10": 0.28, "PBEsol": 0.328, "RPBE": 0.244}, {"member": "Hf(0001)", "note": "Its own record lists a doubt.", "PBEsol": 0.985, "r²SCAN+rVV10": 1.101, "RPBE": 1.187}, {"member": "Au(111)", "r²SCAN+rVV10": 0.133, "PBEsol": 0.186, "RPBE": 0.1}], "agreement": {"margin": 0.02, "RPBE against r²SCAN+rVV10": {"on_each_member's_sign": {"agree": 13, "disagree": 0}, "on_each_pair's_order": {"agree": 64, "disagree": 7, "too_close_to_tell": 7}, "mean_difference": 0.0545, "mean_absolute_difference_as_percent_of_the_mean_size": 19.0, "mean_absolute_difference_in_changes_between_members_as_percent_of_their_mean_size": 27.7}, "PBEsol against r²SCAN+rVV10": {"on_each_member's_sign": {"agree": 10, "disagree": 0}, "on_each_pair's_order": {"agree": 39, "disagree": 3, "too_close_to_tell": 3}, "mean_difference": -0.0074, "mean_absolute_difference_as_percent_of_the_mean_size": 15.3, "mean_absolute_difference_in_changes_between_members_as_percent_of_their_mean_size": 20.6}}}, {"quantity": "energy at the step's foot, from the terrace, in eV", "methods_and_checks": ["Plane-wave PAW in the DFT code. Sites and paths were searched on a learned potential that was corrected to each member's first method, and were converged in every semilocal one, while any hybrid's values are single points. The steps lie only four to six rows apart, and wider terraces weren't tried. That, the slab's thinness and its k-mesh can each move a small value by a large part of itself. It is negative where the step's foot binds the adatom more strongly than the terrace does. It wasn't checked against measurements."], "members": [{"member": "Mg(0001)", "r²SCAN+rVV10": -0.765, "PBEsol": -0.776, "RPBE": -0.586}, {"member": "Al(111)", "r²SCAN+rVV10": -0.779, "PBEsol": -0.75, "RPBE": -0.526}, {"member": "Ti(0001)", "PBEsol": -0.348, "r²SCAN+rVV10": -0.553, "RPBE": -0.322}, {"member": "Co(0001)", "RPBE": -0.327, "r²SCAN+rVV10": -0.408}, {"member": "fcc Co(111)", "RPBE": -0.329, "r²SCAN+rVV10": -0.394}, {"member": "Ni(111)", "RPBE": -0.446, "r²SCAN+rVV10": -0.632}, {"member": "Cu(111)", "r²SCAN+rVV10": -0.505, "PBEsol": -0.514, "RPBE": -0.315}, {"member": "Zn(0001)", "r²SCAN+rVV10": -1.021, "PBEsol": -0.988, "RPBE": -0.729}, {"member": "Zr(0001)", "note": "Its own record lists a doubt.", "PBEsol": -0.408, "r²SCAN+rVV10": -0.466, "RPBE": -0.288}, {"member": "Ru(0001)", "note": "Its own record lists a doubt.", "PBEsol": -0.7, "r²SCAN+rVV10": -0.671, "RPBE": -0.482}, {"member": "Rh(111)", "note": "Its own record lists a doubt.", "PBEsol": -0.695, "r²SCAN+rVV10": -0.696, "RPBE": -0.483}, {"member": "Pd(111)", "note": "Its own record lists a doubt.", "PBEsol": -0.672, "r²SCAN+rVV10": -0.675, "RPBE": -0.471}, {"member": "Ag(111)", "r²SCAN+rVV10": -0.558, "PBEsol": -0.536, "RPBE": -0.335}, {"member": "Hf(0001)", "note": "Its own record lists a doubt.", "PBEsol": -0.386, "r²SCAN+rVV10": -0.452, "RPBE": -0.234}, {"member": "Re(0001)", "r²SCAN+rVV10": -0.558, "PBEsol": -0.593, "RPBE": -0.372}, {"member": "Os(0001)", "r²SCAN+rVV10": -0.766, "PBEsol": -0.785, "RPBE": -0.552}, {"member": "Ir(111)", "r²SCAN+rVV10": -0.768, "PBEsol": -0.782, "RPBE": -0.544}, {"member": "Pt(111)", "note": "Its own record lists a doubt.", "PBEsol": -0.708, "r²SCAN+rVV10": -0.694, "RPBE": -0.478}, {"member": "Au(111)", "r²SCAN+rVV10": -0.665, "PBEsol": -0.638, "RPBE": -0.425}], "agreement": {"margin": 0.02, "RPBE against r²SCAN+rVV10": {"on_each_member's_sign": {"agree": 19, "disagree": 0}, "on_each_pair's_order": {"agree": 139, "disagree": 5, "too_close_to_tell": 27}, "mean_difference": 0.199, "mean_absolute_difference_as_percent_of_the_mean_size": 31.4, "mean_absolute_difference_in_changes_between_members_as_percent_of_their_mean_size": 30.7}, "PBEsol against r²SCAN+rVV10": {"on_each_member's_sign": {"agree": 16, "disagree": 0}, "on_each_pair's_order": {"agree": 100, "disagree": 3, "too_close_to_tell": 17}, "mean_difference": 0.0196, "mean_absolute_difference_as_percent_of_the_mean_size": 5.4, "mean_absolute_difference_in_changes_between_members_as_percent_of_their_mean_size": 34.1}}}, {"quantity": "adsorption energy at the step's foot, in eV", "methods_and_checks": ["Plane-wave PAW in the DFT code. Sites and paths were searched on a learned potential that was corrected to each member's first method, and were converged in every semilocal one, while any hybrid's values are single points. The steps lie only four to six rows apart, and wider terraces weren't tried. That, the slab's thinness and its k-mesh can each move a small value by a large part of itself. An adsorption energy is from the clean slab and the free atom, and is negative where the atom binds. Against 26 measured adsorption energies of metal atoms, nearly all on metals, r²SCAN+rVV10's median error is 26% (0.53 eV; always guessing the measured median gives 15%), and it binds too strongly in 21. That misses our mark of 10%."], "members": [{"member": "Mg(0001)", "r²SCAN+rVV10": -3.062, "PBEsol": -3.131, "RPBE": -2.314}, {"member": "Al(111)", "r²SCAN+rVV10": -3.151, "PBEsol": -3.223, "RPBE": -2.259}, {"member": "Ti(0001)", "PBEsol": -3.653, "r²SCAN+rVV10": -3.618, "RPBE": -2.77}, {"member": "Co(0001)", "RPBE": -2.276, "r²SCAN+rVV10": -3.226}, {"member": "fcc Co(111)", "RPBE": -2.324, "r²SCAN+rVV10": -3.233}, {"member": "Ni(111)", "RPBE": -2.378, "r²SCAN+rVV10": -3.389}, {"member": "Cu(111)", "r²SCAN+rVV10": -3.227, "PBEsol": -3.136, "RPBE": -2.144}, {"member": "Zn(0001)", "r²SCAN+rVV10": -2.863, "PBEsol": -2.833, "RPBE": -1.911}, {"member": "Zr(0001)", "note": "Its own record lists a doubt.", "PBEsol": -3.682, "r²SCAN+rVV10": -3.673, "RPBE": -2.81}, {"member": "Ru(0001)", "note": "Its own record lists a doubt.", "PBEsol": -3.553, "r²SCAN+rVV10": -3.593, "RPBE": -2.54}, {"member": "Rh(111)", "note": "Its own record lists a doubt.", "PBEsol": -3.459, "r²SCAN+rVV10": -3.544, "RPBE": -2.435}, {"member": "Pd(111)", "note": "Its own record lists a doubt.", "PBEsol": -3.361, "r²SCAN+rVV10": -3.452, "RPBE": -2.344}, {"member": "Ag(111)", "r²SCAN+rVV10": -2.943, "PBEsol": -2.854, "RPBE": -1.875}, {"member": "Hf(0001)", "note": "Its own record lists a doubt.", "PBEsol": -3.744, "r²SCAN+rVV10": -3.81, "RPBE": -2.85}, {"member": "Re(0001)", "r²SCAN+rVV10": -3.544, "PBEsol": -3.538, "RPBE": -2.526}, {"member": "Os(0001)", "r²SCAN+rVV10": -3.761, "PBEsol": -3.706, "RPBE": -2.668}, {"member": "Ir(111)", "r²SCAN+rVV10": -3.751, "PBEsol": -3.643, "RPBE": -2.606}, {"member": "Pt(111)", "note": "Its own record lists a doubt.", "PBEsol": -3.522, "r²SCAN+rVV10": -3.649, "RPBE": -2.504}, {"member": "Au(111)", "r²SCAN+rVV10": -3.164, "PBEsol": -3.041, "RPBE": -2.026}], "agreement": {"margin": 0.02, "all methods": {"on_each_member's_sign": {"agree": 19, "disagree": 0}, "on_each_pair's_order": {"agree": 147, "disagree": 14, "too_close_to_tell": 10}}, "RPBE against r²SCAN+rVV10": {"on_each_member's_sign": {"agree": 19, "disagree": 0}, "on_each_pair's_order": {"agree": 147, "disagree": 14, "too_close_to_tell": 10}, "mean_difference": 1.0, "mean_absolute_difference_as_percent_of_the_mean_size": 29.5, "mean_absolute_difference_in_changes_between_members_as_percent_of_their_mean_size": 39.4}, "PBEsol against r²SCAN+rVV10": {"on_each_member's_sign": {"agree": 16, "disagree": 0}, "on_each_pair's_order": {"agree": 108, "disagree": 5, "too_close_to_tell": 7}, "mean_difference": 0.0454, "mean_absolute_difference_as_percent_of_the_mean_size": 2.0, "mean_absolute_difference_in_changes_between_members_as_percent_of_their_mean_size": 21.0}}}]}